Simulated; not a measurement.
{"formula": "WMoSe2S2", "space_group": "P-3m1", "property": "electric field gradients and quadrupole couplings", "method": {"name": "r²SCAN+rVV10", "program": "dft", "known_error": "In our tests on 74 crystals, 83 quadrupole couplings of various elements lay typically 10% from the measured ones, and within 25% four times in five, though small ones can be far off."}, "notes": ["The gradients are for atoms at rest. Vzz is the tensor's principal value of largest size. A coupling is the size of eQVzz/h, for the isotope's tabulated quadrupole moment Q (Stone, IAEA, INDC(NDS)-0833, 2021). A site's number counts its element's sites in the structure's order.", "Spin–orbit coupling is left out, which can move the gradients at and beside W. In our tests it moved some heavy elements' by next to nothing, and Bi's in Bi₂Se₃ by over half.", "We haven't compared a gradient at W with measurement, so the known error doesn't cover it."], "caution": "The crystal's structure or ground state is in some doubt; see the notes after the results.", "values": {"sites": {"W": {"Vzz_1e21_V_per_m2": -18.9, "asymmetry": 0.0}, "Mo": {"Vzz_1e21_V_per_m2": -5.91, "asymmetry": 0.0, "isotope": "95Mo", "quadrupole_coupling_size_MHz": 3.15, "highest_NQR_line_MHz": 0.944}, "Se1": {"Vzz_1e21_V_per_m2": -10.0, "asymmetry": 0.0}, "Se2": {"Vzz_1e21_V_per_m2": -9.83, "asymmetry": 0.0}, "S1": {"Vzz_1e21_V_per_m2": -5.23, "asymmetry": 0.0, "Vzz_axis": "along c", "isotope": "33S", "quadrupole_coupling_size_MHz": 8.78, "highest_NQR_line_MHz": 4.39}, "S2": {"Vzz_1e21_V_per_m2": -5.31, "asymmetry": 0.0, "Vzz_axis": "along c", "isotope": "33S", "quadrupole_coupling_size_MHz": 8.91, "highest_NQR_line_MHz": 4.46}}}, "structure": {"cell": {"a": 3.232, "c": 25.626}, "sites": [["W", "2d", "1/3", "2/3", 0.1209], ["Mo", "2d", "1/3", "2/3", 0.6291], ["Se", "2d", "1/3", "2/3", 0.3052], ["Se", "2d", "1/3", "2/3", 0.4366], ["S", "2d", "1/3", "2/3", 0.8189], ["S", "2d", "1/3", "2/3", 0.9393]], "relaxed_in": "r²SCAN+rVV10", "starting_structure": "a calculated one from the Alexandria database"}, "ground_state": {"method": "r²SCAN+rVV10", "program": "dft", "energy_above_hull_meV_per_atom": 13, "magnetic_order": "none"}, "notes_on_the_results": {"notes": ["By Löwdin's projections, S1's p orbital along the axis of Vzz holds 1.56 electrons, and the two across it 1.40 each on average; S2's p orbital along the axis of Vzz holds 1.56 electrons, and the two across it 1.40 each on average. These counts move charge from anions to cations, so they compare only between sites with like neighbours, and to about 0.03 electron. In our tests an imbalance of under 0.2 electron followed the gradient poorly.", "The remaining notes are on the crystal's structure and ground state.", "The crystal's relaxation began in space group P3m1 with 12 atoms in the primitive cell, and ended within 0.03 Å of the higher symmetry of space group P-3m1.", "At its size, the gap in r²SCAN+rVV10 is typically 20 to 40% too narrow, by our tests, and can be under half the real one."]}, "run_times": {"this_property": ["r²SCAN+rVV10 single point with electric field gradients (12 atoms, 225 k-points): 23 s on 4 vCPUs (AMD EPYC).", "r²SCAN+rVV10 single point (12 atoms, 225 k-points): 29 s on 4 vCPUs (AMD EPYC).", "Together these used 3.5 vCPU-minutes."]}}